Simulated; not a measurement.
{"material": "A free film of antipolar orthorhombic (Pbca) Hf0.5Zr0.5O2 with (211) faces, 5 layers of cations thick, at its crystal's own lattice, bare", "series": ["A free film of Hf0.5Zr0.5O2 with faces that come from the fluorite cube's {111}, 5 layers of cations thick, at its crystal's own lattice, bare. What changes is the phase and its face.", "A free film of Hf0.5Zr0.5O2, about 1.5 nm thick, at its crystal's own lattice, bare. What changes is the phase and its face.", "A free film of a compound in the phase antipolar orthorhombic (Pbca) with (211) faces, 5 layers of cations thick, at its crystal's own lattice, bare. What changes is the compound.", "A free film of antipolar orthorhombic (Pbca) Hf0.5Zr0.5O2 with (211) faces, at its crystal's own lattice, bare. What changes is the thickness.", "A free film of antipolar orthorhombic (Pbca) Hf0.5Zr0.5O2 with (211) faces, 5 layers of cations thick, bare. What changes is the strain.", "A free film of antipolar orthorhombic (Pbca) Hf0.5Zr0.5O2 with (211) faces, 5 layers of cations thick, at its crystal's own lattice, with both faces ended alike. What changes is the ending."], "method": "Plane-wave PAW DFT in VASP 6.6.1, with static nuclei and a 600 eV cutoff, on a neutral periodic film of Zr20Hf20O80 with 14 Å of vacuum and a dipole correction. It was cut from the crystal's r²SCAN+rVV10 structure (indexed on a cell of 10.023, 5.238 and 5.063 Å at 90.0°, 90.0° and 90.0°), with a face of 7.286 × 12.391 Å at 88.9°. Hf and Zr fill alternate planes, which cross the film. Energies are on a 1×1 k-mesh that is shifted off Γ. Levels are on a 2×2 one with Γ, which can miss a band's edge, and so are HSE06's energies, as differences from r²SCAN+rVV10's. One-shot HSE06 is HSE06's energy and levels on r²SCAN+rVV10's orbitals, without self-consistency. There is no vibrational energy, substrate or electrode. The learned potential PET-MAD, with an electrostatic term of ours, relaxed 824 arrangements of a face on 1 cut between the layers of cations, with the inside held, and then 24 whole films. It also relaxed 11 starts made from the forms that like films take at another thickness or strain, in a smaller cell or in a like compound, or from its own with Hf and Zr exchanged. With steps from PET-MAD, r²SCAN+rVV10 relaxed 1 structure. No larger cell was searched, and no other phase unless this film or a like one fell into it. Every atom was free, with no symmetry. The other functionals' values are single points on that structure and on its crystal's. By our own marks, a film keeps its phase if at most a twentieth of its middle layers' bonds break, as few are new, and as vectors they lie within 0.35 Å of the crystal's on average. A bond that moves by over 1.2 Å counts as broken.", "known_errors": ["r²SCAN+rVV10's bare surface energies, as means over Wulff shapes, against 17 measured on oxides, nearly all by calorimetry on powders: 28% off on average (our mark is 25%), and 7 are too large in size; the changes between them are 79% off (mark 50%), and 37 of 49 go the right way. This missed our marks. The measurements disagree too: monoclinic ZrO2 has 3.45 J/m² by its heat of solution (Radha et al., 2009), and 1.93 by that of adsorbing water (Drazin and Castro, 2015).", "r²SCAN+rVV10's shifts of the outer atoms, against 18 from diffraction on TiO2, Al2O3, MgO and ZnO: 64% off on average (our mark is 40%), and 12 are too large in size; 16 of 18 have the right sign. This missed our marks.", "The crystals' ionisation energies in HSE06, one-shot or self-consistent, against 9 from photoemission on oxides and GaN: 7% off on average (our mark is 10%), and 3 are too large in size; the changes between them are 71% off (mark 50%), and 24 of 27 go the right way. This missed our marks.", "A search with twice the effort, from another seed, found a lower form, by over 0.02 J/m², in 0 of 40 bare films that keep their phase. The largest gain was 0.00 J/m², or 0% of their mean surface energy.", "The records give the forms so found, but a film with no such start may have missed as much.", "In PBEsol, Quantum ESPRESSO's energies for each area differ from VASP's by 1.1% on average, in 82 of our bare films.", "On average over the 306 of our bare Hf0.5Zr0.5O2 films that had both, one-shot HSE06 differs from self-consistent HSE06 by 0.2% in the energy for each area, +0.05 eV (+0.6%) in the ionisation energy and +0.13 eV (+2.4%) in the gap."], "thickness_at_the_crystal's_density_nm": 1.47, "r²SCAN+rVV10_phase": "Of the 106 bonds that its middle has as cut, it has broken 0, and it has made 0 new. As vectors they lie 0.03 Å from the crystal's. The coordination there is 6.8. So it keeps its phase.", "energies": {"about": "The film's energy over that of its crystal, for the area of its two faces, so it's their mean.", "surface_energy_J_per_m2": {"r²SCAN+rVV10": 1.558, "r²SCAN": 1.306, "PBEsol": 1.243, "LDA": 1.489, "one-shot HSE06": 1.192, "spread_as_percent_of_the_main_value": 23}, "the_compound's_usual_phase": "monoclinic (P2₁/c)", "the_film's_energy_over_that_phase's_crystal_meV_per_cation": {"r²SCAN+rVV10": 460.3, "r²SCAN": 408.8, "PBEsol": 391.0, "LDA": 446.2, "one-shot HSE06": 390.5}, "its_own_crystal's_part_of_that_meV_per_cation": {"r²SCAN+rVV10": 21.6, "r²SCAN": 40.9, "PBEsol": 40.9, "LDA": 26.8, "one-shot HSE06": 54.8}}, "r²SCAN+rVV10_stress": {"about": "The film's stress beyond its crystal's, as the mean of its two faces. It's positive where a face would shrink, and x is along the cell's first axis.", "surface_stress_N_per_m": {"xx": 3.79, "yy": 3.84, "xy": 0.13}}, "levels_eV": {"the_top's_vacuum_over_the_bottom's": {"r²SCAN+rVV10": -0.05, "r²SCAN": -0.05, "PBEsol": -0.04, "LDA": -0.04}, "about_the_edges": "Against the vacuum beside each face. The film's own edges are its last filled and first empty levels, wherever in the film they lie. The crystal's edges are those of the bulk, placed by the mean potential at the middle layers' cations, so they leave out surface states and confinement.", "the_film's_own_edges": {"r²SCAN+rVV10": {"top": {"ionisation_energy": 7.02, "electron_affinity": 2.94}, "bottom": {"ionisation_energy": 7.07, "electron_affinity": 2.99}, "gap": 4.08}, "one-shot HSE06": {"top": {"ionisation_energy": 7.77, "electron_affinity": 2.48}, "bottom": {"ionisation_energy": 7.82, "electron_affinity": 2.53}, "gap": 5.29}}, "the_crystal's_edges": {"r²SCAN+rVV10": {"top": {"ionisation_energy": 7.47, "electron_affinity": 2.99}, "bottom": {"ionisation_energy": 7.52, "electron_affinity": 3.04}, "gap": 4.48}, "one-shot HSE06": {"top": {"ionisation_energy": 8.22, "electron_affinity": 2.52}, "bottom": {"ionisation_energy": 8.27, "electron_affinity": 2.57}, "gap": 5.7}}}, "r²SCAN+rVV10_structure": {"about": "Coordinations are Hoppe's effective ones, with their weighted bond lengths. An anion's charge is Bader's, with its hydrogens'. A face's anions are those down to 1.2 Å under its outer layer of cations.", "space_group_within_0.05_A": "P1", "its_cut_leaves_two_like_faces": true, "the_crystal": {"coordination": 6.9, "bond_A": 2.141, "bader_charge_e": 2.67, "anions": ["8 O on 3 cations at 2.11 Å, -1.33 e", "8 O on 4 cations at 2.18 Å, -1.34 e"]}, "layers_of_cations_from_the_top": {"coordination": [5.7, 6.8, 6.8, 6.8, 5.7], "bond_A": [2.118, 2.14, 2.141, 2.14, 2.118], "bader_charge_e": [2.64, 2.67, 2.67, 2.67, 2.64]}, "spacings_between_them_A": [2.955, 2.949, 2.949, 2.954], "their_changes_from_the_crystal's_percent": [0.3, 0.1, 0.1, 0.3], "each_face's_anions_and_any_foreign_ones_inside": {"top": ["3 O on 2 cations at 1.99 Å, -1.26 e", "8 O on 3 cations at 2.16 Å, -1.34 e", "4 O on 4 cations at 2.18 Å, -1.34 e"], "bottom": ["3 O on 2 cations at 1.99 Å, -1.25 e", "8 O on 3 cations at 2.16 Å, -1.34 e", "4 O on 4 cations at 2.18 Å, -1.34 e"]}, "cell_A": [[7.286, 0.0, 0.0], [0.248, 12.388, 0.0], [0.0, 0.0, 28.1]], "fractional_positions": {"O": "0.4921 0.0877 0.7516; 0.8769 0.9862 0.7449; 0.6028 0.4948 0.7431; 0.7483 0.2682 0.7424; 0.2115 0.7502 0.7383; 0.2412 0.2861 0.7364; 0.7277 0.7687 0.7343; 0.9925 0.5065 0.7202; 0.2395 0.9499 0.7180; 0.9902 0.1664 0.6907; 0.4785 0.6702 0.6884; 0.9736 0.6938 0.6777; 0.4777 0.2050 0.6764; 0.6126 0.9525 0.6762; 0.3452 0.4579 0.6753; 0.7345 0.3725 0.6659; 0.9813 0.9082 0.6489; 0.0929 0.3245 0.6399; 0.3547 0.8201 0.6396; 0.2402 0.0853 0.6381; 0.7167 0.5813 0.6359; 0.7377 0.1122 0.6308; 0.2201 0.6115 0.6250; 0.7199 0.7784 0.6118; 0.4728 0.3320 0.5955; 0.9780 0.5003 0.5850; 0.4718 0.9937 0.5829; 0.4760 0.5291 0.5752; 0.9677 0.0254 0.5749; 0.8450 0.2836 0.5710; 0.0965 0.7885 0.5693; 0.2194 0.1922 0.5625; 0.4632 0.7448 0.5439; 0.5964 0.1472 0.5343; 0.8354 0.6471 0.5341; 0.7260 0.9120 0.5333; 0.2091 0.4101 0.5304; 0.2240 0.9426 0.5232; 0.7133 0.4379 0.5198; 0.2091 0.6077 0.5082; 0.9643 0.1573 0.4916; 0.4678 0.3261 0.4810; 0.9584 0.8205 0.4772; 0.9684 0.3547 0.4713; 0.4534 0.8530 0.4679; 0.3406 0.1131 0.4662; 0.5794 0.6171 0.4647; 0.7110 0.0162 0.4570; 0.9540 0.5696 0.4384; 0.0807 0.9755 0.4297; 0.3298 0.4767 0.4296; 0.7012 0.2358 0.4265; 0.2119 0.7400 0.4262; 0.7106 0.7696 0.4176; 0.2031 0.2639 0.4158; 0.6997 0.4332 0.4047; 0.4549 0.9862 0.3878; 0.9619 0.1523 0.3761; 0.4451 0.6506 0.3699; 0.4609 0.1831 0.3659; 0.9387 0.6801 0.3627; 0.8208 0.9406 0.3611; 0.0823 0.4397 0.3598; 0.1928 0.8524 0.3512; 0.4378 0.3887 0.3350; 0.8303 0.3032 0.3254; 0.7002 0.5598 0.3246; 0.2052 0.0704 0.3232; 0.5647 0.8095 0.3226; 0.7031 0.0954 0.3130; 0.1939 0.5962 0.3106; 0.1793 0.2593 0.2808; 0.9325 0.8156 0.2807; 0.4598 0.9947 0.2665; 0.9420 0.4756 0.2645; 0.9629 0.0152 0.2631; 0.4296 0.4964 0.2589; 0.5738 0.2699 0.2565; 0.2981 0.7729 0.2562; 0.6841 0.6695 0.2484", "Hf": "0.9910 0.8556 0.7163; 0.5157 0.3553 0.7153; 0.2739 0.1212 0.7115; 0.7378 0.6113 0.7092; 0.9948 0.1775 0.6134; 0.4910 0.6806 0.6101; 0.7423 0.9440 0.6088; 0.2442 0.4402 0.6061; 0.4876 0.0046 0.5064; 0.9798 0.5080 0.5055; 0.7355 0.2688 0.5020; 0.2304 0.7707 0.5012; 0.4688 0.3352 0.4024; 0.9731 0.8323 0.4008; 0.2281 0.0942 0.3984; 0.7155 0.5978 0.3968; 0.9737 0.1558 0.3021; 0.7239 0.9280 0.2931; 0.2032 0.4290 0.2916; 0.4584 0.6635 0.2888", "Zr": "0.7205 0.0974 0.7135; 0.9769 0.3342 0.7101; 0.4563 0.8389 0.7083; 0.2063 0.6080 0.6997; 0.4661 0.1672 0.6037; 0.9521 0.6714 0.6020; 0.2081 0.9314 0.5999; 0.7100 0.4288 0.5986; 0.9503 0.9941 0.4993; 0.4442 0.4964 0.4986; 0.1997 0.2560 0.4957; 0.6929 0.7590 0.4944; 0.9342 0.3254 0.3946; 0.4387 0.8209 0.3914; 0.6880 0.0838 0.3913; 0.1851 0.5865 0.3875; 0.4425 0.1534 0.2912; 0.9037 0.6444 0.2876; 0.6655 0.4094 0.2842; 0.1880 0.9052 0.2836"}}, "run_times": ["a crystal's r²SCAN+rVV10 relaxation in VASP, with steps from PET-MAD, 2 runs (12 to 24 atoms): 255 to 776 s each on 16 vCPUs (AMD EPYC).", "a search of the faces with the learned potential PET-MAD, 2 runs (120 atoms): 695 to 2,247 s each on 16 vCPUs (AMD EPYC).", "a film's r²SCAN+rVV10 relaxation in VASP, with steps from PET-MAD (120 atoms): 903 s on 32 vCPUs (AMD EPYC).", "relaxations with the learned potential PET-MAD, 2 runs (120 atoms): 111 s each on 8 vCPUs (AMD EPYC, Intel Xeon).", "a film's single points in VASP, in r²SCAN+rVV10, r²SCAN, PBEsol and the LDA, with Bader's charges by critic2 (120 atoms): 1,688 s on 32 vCPUs (AMD EPYC).", "a film's one-shot HSE06 single point in VASP, after one in r²SCAN+rVV10 (120 atoms): 4,429 s on 32 vCPUs (AMD EPYC).", "a crystal's single points in VASP, in r²SCAN+rVV10, r²SCAN, PBEsol and the LDA, with Bader's charges by critic2 (24 atoms): 374 s on 8 vCPUs (AMD EPYC).", "a crystal's one-shot HSE06 single point in VASP, after one in r²SCAN+rVV10, 2 runs (24 atoms): 281 to 952 s each on 16 vCPUs (AMD EPYC, Intel Xeon).", "a crystal's single points in VASP, in r²SCAN+rVV10, r²SCAN, PBEsol and the LDA, with Bader's charges by critic2, 2 runs (12 to 24 atoms): 322 to 505 s each on 16 vCPUs (AMD EPYC).", "a crystal's one-shot HSE06 single point in VASP, after one in r²SCAN+rVV10 (12 atoms): 210 s on 8 vCPUs (AMD EPYC)."]}